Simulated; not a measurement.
{"property": "hyperfine couplings of a paramagnetic defect, as ESR and ENDOR would see them", "host": "diamond", "formula": "C", "defect": "Mg on a site of C", "symbol": "Mg_C", "charge": 1, "spin_S": "3/2", "method": "Every coupling is calculated by DFT, and not measured, in the plane-wave PAW program VASP 6.6.1 (a patched build), with the tensors as in Szász, Hornos, Marsman and Gali (Phys. Rev. B 88, 075202). Each is under its method's name: the screened hybrid HSE06; DD-PBE0, an unscreened hybrid with a share of 1/ε∞ = 0.173 of exact exchange (with ε∞ from r²SCAN in our DFT code); the meta-GGA r²SCAN; or the GGA PBEsol. With less exact exchange a trapped carrier tends to spread further. The cell has 216 sites, on r²SCAN's lattice from our DFT code, with the Γ point alone, a cutoff of 405 eV and the PAW files C and Mg_pv. The starting structure and the spin came from an earlier search over sites, shapes and spins, in r²SCAN and HSE06 in our DFT code. HSE06 relaxed it at that spin, aiming at forces under 0.05 eV/Å. Each method was then made self-consistent at that one structure and spin, from HSE06's orbitals. The contact term includes VASP's perturbative term for the core's polarisation at C, which VASP finds with a GGA's potential in every method. It leaves out the frozen core's polarisation at Mg. The calculation is scalar-relativistic, with no spin–orbit coupling, and so has no g shift and no orbital term. It has no vibrations either. Nuclear spins, moments and abundances are from EasySpin's table, after Stone (IAEA INDC(NDS)-0658 and 0650).", "lab_check": "For nuclei other than transition-metal guests' own, the method passed its check against 73 measured couplings of 45 centres: HSE06's median error in a coupling's size was 7%, with 65 within 30%. DD-PBE0's was 7%, r²SCAN's 10% and PBEsol's 19%. HSE06's median error in 16 measured quadrupole couplings' sizes was 8%, and 58 of 71 centres had the point group of their source's model. Signs weren't checked, and many of the measured values were read from abstracts or from others' tables. Another 8 measured centres have no finished calculation.", "known_error": "In tests in HSE06 on a few centres, the largest coupling of the atom with the most spin changed by up to 7% in a cell twice as large (5 centres, in SiC, AlN, Si₃N₄ and HfO₂), by up to 3% with a higher cutoff and finer grids (9 centres), and by under 1% when relaxed further (10). In the first two of those tests, weaker couplings changed by up to 11% and 6%. All of those were at the Γ point. For five more centres in smaller cells of InGaZnO₄, In₂O₃ and ZnO, three of them at a mean-value point, the higher cutoff and finer grids changed none by over 4%. In narrower gaps the spin reaches further, and the errors are larger: for Se⁺ in Si, in PBEsol, 512 sites on a mesh changed the nearest Si's coupling by about 20%, and a weaker one by over a factor of two. Each PAW file was tested on a few small radicals or free ions, against all-electron X2C in PySCF in the same functional, with the coupling's operator by our own code. Each isotope below has VASP's error in a for the worst test with s-like spin, and for the worst with pure p or d spin, whose a comes from polarisation alone, where there was such a test. Those errors are percentages of the all-electron HSE06 value, and a positive one lies on the side away from zero. With p or d spin, much of r²SCAN's and PBEsol's difference from HSE06 in a is this error in the core's treatment, so b and the atoms' spins compare the functionals more fairly. The field gradients weren't tested in that way. Quadrupole couplings of B, Zn, Ga, Ge and In may be somewhat off. Searching 61 defects again, with three times the random moves, found a lower state at 7 of their 183 stable charges (4%).", "definitions": "Couplings are for H = S·A·I, with the state's whole spin S, and include the sign of the isotope's magnetic moment. The isotropic part a is the contact term. The axial part b is half of the dipolar principal value of largest size, so an axial tensor has a + 2b along its axis and a − b across it. At g = 2, 28.0 MHz splits a line by 1 mT. Vzz is the electric field gradient's principal value of largest size, and η is |Vxx − Vyy|/|Vzz|. In the methods other than HSE06, b and Vzz are from the principal values whose axes lie nearest to HSE06's. An atom's spin is the net spin, in electrons, of all the space that is nearer to it than to any other atom, so a vacancy's is shared among its neighbours. The parts by angular momentum are those within its PAW sphere, which misses much of a diffuse orbital and can take in some of a neighbour's. Places are in Å from the defect's middle. They and the axes are in the Cartesian frame of the primitive cell below. A small v is a vacancy.", "notes": ["Another state, with Sz = 1/2, was relaxed too, and in HSE06 lies 0.21 eV above this one. That one has opposed spins, and so is a mixture of spin states, whose own energies usually lie further apart.", "A list of an atom's neighbours stops at twelve, so more can lie within its range of lengths."], "structure_in_HSE06": {"in_words": "One Mg lies on a 4-fold site of C, with 12 C at 1.87 to 2.56 Å.", "atoms_as_element_x_y_z_spin": ["Mg 0.00 0.00 0.00 0.19", "C 1.08 -1.08 -1.08 0.45", "C -1.08 1.08 -1.07 0.45", "C 1.07 1.08 1.08 0.45", "C -1.08 -1.07 1.08 0.45"]}, "spin_on_all_atoms_by_element": {"HSE06": {"C": 2.81, "Mg": 0.19}, "DD-PBE0": {"C": 2.81, "Mg": 0.19}, "r²SCAN": {"C": 2.82, "Mg": 0.18}, "PBEsol": {"C": 2.81, "Mg": 0.18}}, "isotopes": {"²⁵Mg": {"I": "5/2", "γ/2π_MHz/T": -2.608, "Q_barn": 0.199, "natural_abundance_percent": 10.0, "tests_on_radicals": {"with s-like spin": {"all_electron_a_in_HSE06_MHz": -177, "VASP's_error_percent": {"HSE06": 0, "r²SCAN": -6, "PBEsol": 0}}, "VASP's_error_in_b_in_HSE06_percent": 1}}, "¹³C": {"I": "1/2", "γ/2π_MHz/T": 10.708, "natural_abundance_percent": 1.07, "tests_on_radicals": {"with s-like spin": {"all_electron_a_in_HSE06_MHz": 288, "VASP's_error_percent": {"HSE06": 1, "r²SCAN": 9, "PBEsol": 5}}, "with pure p spin": {"all_electron_a_in_HSE06_MHz": 83.2, "VASP's_error_percent": {"HSE06": 5, "r²SCAN": 40, "PBEsol": 19}}, "VASP's_error_in_b_in_HSE06_percent": 3}}}, "about_the_shells": "No symmetry was imposed on the runs. The approximate point group has those of the crystal's operations that keep the nearby atoms within 0.07 Å (0.2 Å in a flexible network, if its bonds match), and the main spins and their couplings within 15%, in HSE06 or on a mesh if one was run. Spins and tensors are averaged over it, since the supercell and its k-point often have less symmetry than the defect. Where they split like nuclei by more than that, the group found is too low. A shell is the nuclei of one element that lie about as far from the defect's middle and whose principal values match within about 5% of the largest, by symmetry or by chance. Its values are their mean, and its place, neighbours and axis are those of one of them. Only the defect's own atoms, those with the most spin and the most strongly coupled are given, and none that lies nearly as close to the defect's image in the next cell. The values are for one frozen structure, whose spin can be gathered on fewer atoms than ESR finds. A real centre that hops or tunnels between like distortions shows their average, and one on another of the host's sites may differ.", "approximate_point_group": "Td", "shells": [{"nucleus": "²⁵Mg", "count": 1, "role": "the defect's own", "place_Å": "0.00 0.00 0.00", "from_the_nearest_atom_with_the_most_spin_Å": 1.87, "neighbours": "12 C at 1.87 to 2.56 Å", "spin_on_each_atom": {"HSE06": 0.193, "DD-PBE0": 0.191, "r²SCAN": 0.183, "PBEsol": 0.183}, "spin_in_its_sphere_in_HSE06": {"s": -0.015, "p": 0.124, "d": 0.056}, "isotropic_a_MHz": {"HSE06": 14.2, "DD-PBE0": 11.9, "r²SCAN": 9.04, "PBEsol": 4.88}, "axial_b_MHz": {"HSE06": 0.0, "DD-PBE0": 0.0, "r²SCAN": 0.0, "PBEsol": 0.0}, "principal_values_in_HSE06_MHz": [14.2, 14.2, 14.2], "quadrupole_coupling_eQVzz/h_MHz": {"HSE06": 0.0, "DD-PBE0": 0.0, "r²SCAN": 0.0, "PBEsol": 0.0}}, {"nucleus": "¹³C", "count": 4, "role": "the one with the most spin in HSE06", "place_Å": "-1.08 1.08 -1.07", "neighbours": "3 C at 1.49 Å and 1 Mg at 1.87 Å", "spin_on_each_atom": {"HSE06": 0.453, "DD-PBE0": 0.438, "r²SCAN": 0.432, "PBEsol": 0.385}, "spin_in_its_sphere_in_HSE06": {"s": 0.019, "p": 0.303}, "isotropic_a_MHz": {"HSE06": 21.1, "DD-PBE0": 18.1, "r²SCAN": 26.9, "PBEsol": 11.4}, "core's_part_of_a_in_HSE06_MHz": -22.2, "axial_b_MHz": {"HSE06": 18.8, "DD-PBE0": 18.2, "r²SCAN": 18.4, "PBEsol": 15.8}, "principal_values_in_HSE06_MHz": [58.6, 2.28, 2.28], "axis_of_b_in_HSE06": "0.58 -0.58 0.58"}, {"nucleus": "¹³C", "count": 12, "place_Å": "-2.71 0.90 -2.70", "from_the_nearest_atom_with_the_most_spin_Å": 2.31, "neighbours": "4 C at 1.52 to 1.55 Å", "spin_on_each_atom": {"HSE06": 0.041, "DD-PBE0": 0.041, "r²SCAN": 0.042, "PBEsol": 0.041}, "spin_in_its_sphere_in_HSE06": {"s": 0.005, "p": 0.028}, "isotropic_a_MHz": {"HSE06": 9.2, "DD-PBE0": 8.83, "r²SCAN": 10.0, "PBEsol": 7.74}, "core's_part_of_a_in_HSE06_MHz": -1.83, "axial_b_MHz": {"HSE06": 1.94, "DD-PBE0": 1.93, "r²SCAN": 2.0, "PBEsol": 1.84}, "principal_values_in_HSE06_MHz": [13.1, 7.32, 7.21], "axis_of_b_in_HSE06": "0.63 -0.46 0.63"}, {"nucleus": "¹³C", "count": 12, "place_Å": "-1.82 0.01 -1.80", "from_the_nearest_atom_with_the_most_spin_Å": 1.49, "neighbours": "4 C at 1.49 to 1.55 Å", "spin_on_each_atom": {"HSE06": 0.009, "DD-PBE0": 0.011, "r²SCAN": 0.009, "PBEsol": 0.018}, "spin_in_its_sphere_in_HSE06": {"s": -0.002}, "isotropic_a_MHz": {"HSE06": -5.47, "DD-PBE0": -4.99, "r²SCAN": -4.77, "PBEsol": -3.77}, "core's_part_of_a_in_HSE06_MHz": -0.2, "axial_b_MHz": {"HSE06": 0.95, "DD-PBE0": 0.97, "r²SCAN": 1.0, "PBEsol": 0.98}, "principal_values_in_HSE06_MHz": [-6.75, -6.09, -3.58], "axis_of_b_in_HSE06": "0.71 -0.06 0.71"}, {"nucleus": "¹³C", "count": 12, "place_Å": "3.57 -3.57 0.01", "from_the_nearest_atom_with_the_most_spin_Å": 3.69, "neighbours": "4 C at 1.52 to 1.54 Å", "spin_on_each_atom": {"HSE06": 0.01, "DD-PBE0": 0.01, "r²SCAN": 0.011, "PBEsol": 0.011}, "spin_in_its_sphere_in_HSE06": {"s": 0.001, "p": 0.006}, "isotropic_a_MHz": {"HSE06": 1.87, "DD-PBE0": 1.83, "r²SCAN": 2.09, "PBEsol": 1.7}, "core's_part_of_a_in_HSE06_MHz": -0.43, "axial_b_MHz": {"HSE06": 0.57, "DD-PBE0": 0.58, "r²SCAN": 0.63, "PBEsol": 0.6}, "principal_values_in_HSE06_MHz": [3.01, 1.36, 1.23], "axis_of_b_in_HSE06": "0.68 -0.68 0.28"}, {"nucleus": "¹³C", "count": 12, "place_Å": "-2.69 0.89 0.89", "from_the_nearest_atom_with_the_most_spin_Å": 2.54, "neighbours": "4 C at 1.54 to 1.55 Å", "spin_on_each_atom": {"HSE06": 0.011, "DD-PBE0": 0.011, "r²SCAN": 0.012, "PBEsol": 0.012}, "spin_in_its_sphere_in_HSE06": {"s": 0.001, "p": 0.008}, "isotropic_a_MHz": {"HSE06": 2.33, "DD-PBE0": 2.23, "r²SCAN": 2.63, "PBEsol": 1.93}, "core's_part_of_a_in_HSE06_MHz": -0.57, "axial_b_MHz": {"HSE06": -0.39, "DD-PBE0": -0.38, "r²SCAN": -0.37, "PBEsol": -0.35}, "principal_values_in_HSE06_MHz": [2.82, 2.61, 1.56], "axis_of_b_in_HSE06": "0.36 0.66 0.66"}], "zero_field_splitting": {"about": "It's for H = D(Sz² − S(S+1)/3) + E(Sx² − Sy²), and has only the electrons' magnetic dipole interaction, in one spin-polarised determinant. That leaves out spin–orbit coupling, which matters beside heavier atoms, or where two spins share one atom or a diatomic. It isn't corrected for spin contamination, which can change it by tens of per cent. A D or an E under about 150 MHz can be wholly the supercell's, and where E is near D/3, D's sign means little. Unless symmetry makes it zero, a small E beside a large D is rough, and is given only as a bound. It missed its check against 8 measured centres in diamond, SiC and h-BN: HSE06's median error in D's size was 42%, with 6 too large, and PBEsol's was 23%.", "D_MHz": {"HSE06": 0, "DD-PBE0": 0, "r²SCAN": 0, "PBEsol": 0}, "size_of_E_MHz": {"HSE06": 0, "DD-PBE0": 0, "r²SCAN": 0, "PBEsol": 0}}, "agreement_between_methods": {"about": "Each is against HSE06. The overlap is 1 − Σ|s − s′|/Σ(|s| + |s′|) over all atoms, and is 1 where their spins are the same. The counts and the mean are over the shells above that have a principal value of 5 MHz or more in HSE06, and the mean is of the changes' sizes, in the principal value whose axis lies nearest to that of HSE06's largest.", "DD-PBE0": {"overlap_of_the_atoms'_spins": 0.98, "shells_with_the_same_sign_of_a": "4 of 4", "same_strongest_shell": true, "mean_change_in_the_largest_principal_value_percent": 8}, "r²SCAN": {"overlap_of_the_atoms'_spins": 0.97, "shells_with_the_same_sign_of_a": "4 of 4", "same_strongest_shell": true, "mean_change_in_the_largest_principal_value_percent": 16}, "PBEsol": {"overlap_of_the_atoms'_spins": 0.91, "shells_with_the_same_sign_of_a": "4 of 4", "same_strongest_shell": true, "mean_change_in_the_largest_principal_value_percent": 32}}, "host_crystal": {"space_group": "Fd-3m", "primitive_cell_Å": ["0.0000 1.7799 -1.7799", "-1.7799 -1.7799 0.0000", "0.0000 1.7799 1.7799"], "supercell_matrix": [[-3, 0, 3], [-3, 0, -3], [-3, -6, -3]], "nearest_image_Å": 10.7}, "run_times": ["a rough start in PBEsol or PBEsol+U, an HSE06 relaxation, and the couplings in HSE06 and then in the three other methods, in VASP (216 atoms): 2,372 s on 16 vCPUs (AMD EPYC).", "a rough start in PBEsol or PBEsol+U and an HSE06 relaxation of the other state, in VASP (216 atoms): 1,150 s on 16 vCPUs (AMD EPYC)."]}